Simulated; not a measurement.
{"formula": "Ni3In4", "space_group": "C2/m", "property": "orbital make-up of the electronic states", "method": {"name": "r²SCAN, with Löwdin's projections of the states", "program": "our DFT code", "known_error": "In our tests on 61 crystals, our DFT code and VASP agreed within 0.05 eV on a centre and 1 point on a share nine times in ten, but another choice of orbitals often changes a share by 10 to 60% of itself, and typically moves a centre by 0.1 eV, or by 0.3 for an early metal's d and 0.7 for a metal's p."}, "notes": ["Our DFT code projects the states on free atoms' orbitals, made orthogonal by Löwdin's method, and our own script averages over energy, so counts and shares are approximate.", "A shell's centre is the mean energy of the middle 80% of its filled states, over all its element's atoms, and its marks are the means around their 10% and 90% points. Its count includes its share of the bonds, so a formally empty shell has one too.", "Energies are from the Fermi level, and states are counted down to −12 eV, or −17 for In 5s and In 5p. A shell may have gaps between its marks, so its centre is a mean and needn't be a level. Weight in a distant band can pull a mark far out, and the centre too.", "Densities of states are of both spins, and are converged to about 5%, except beside narrow peaks and in dips. Those at the Fermi level are averaged over about 0.1 eV, so beside a steep edge they take in its tail.", "The rest of the states lies in shells that aren't named, such as most elements' outer s, or in no orbital, as between the atoms. Most metals' empty p shells aren't projected on, so their neighbours' counts and shares take in part of that weight.", "These states are calculated without spin–orbit coupling, which would split In 5p."], "structure": {"cell": {"a": 12.259, "b": 4.154, "c": 5.186, "beta": 108.54}, "sites": [["Ni", "2a", 0, 0, 0], ["Ni", "4i", 0.2129, 0, 0.3364], ["In", "4i", 0.1678, 0, 0.8007], ["In", "4i", 0.4212, 0, 0.7005]], "relaxed_in": "r²SCAN", "starting_structure": "a calculated one from the Alexandria database"}, "values": {"filled_shells": {"Ni 3d": {"electrons_per_atom": 8.9, "centre_eV": -1.66, "lower_mark_eV": -2.9, "upper_mark_eV": -0.7}, "In 5s": {"electrons_per_atom": 1.2, "centre_eV": -5.53, "lower_mark_eV": -8.6, "upper_mark_eV": -1.9}, "In 5p": {"electrons_per_atom": 2.1, "centre_eV": -3.41, "lower_mark_eV": -7.6, "upper_mark_eV": -0.7}}, "states_at_the_fermi_level_per_eV_per_atom": 0.48, "mean_states_per_eV_per_atom_in_ranges_from_the_fermi_level": {"−1.5 to 0 eV": 1.26, "−0.3 to 0 eV": 0.61, "0 to 0.3 eV": 0.45, "0 to 1.5 eV": 0.38}, "shares_at_the_fermi_level_percent": {"Ni 3d": 48, "In 5p": 37, "In 5s": 9, "the rest": 5}, "states_at_the_fermi_level_per_eV_per_atom_of_its_element": {"Ni 3d": 0.54, "In 5s": 0.077, "In 5p": 0.32}}, "ground_state": {"method": "r²SCAN", "program": "our DFT code", "energy_above_hull_meV_per_atom": 89, "magnetic_order": "none"}, "notes_on_the_results": {"notes": ["Within 1.5 eV of the Fermi level the density of states, per eV and atom and averaged over about 0.1 eV, is highest (2.08) at −1.00 eV. It stays above half of that from −2.53 to −0.68 eV, which reaches beyond those 1.5 eV. Within 1.5 eV of the Fermi level it is lowest (0.32) at the upper end of that range."]}, "run_times": {"this_property": ["Our DFT code, r²SCAN single point with density of states (7 atoms, 567 k-points, 4,046-point k-mesh for the density of states): 52 s on 16 vCPUs (Intel Xeon)."]}}